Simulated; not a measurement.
{"formula": "CeFe2F8", "space_group": "Cm", "property": "orbital make-up of the electronic states", "method": {"name": "r²SCAN+U (U = 1 eV on Ce and 2.5 eV on Fe), with Löwdin's projections of the states", "program": "dft", "known_error": "We haven't tested it with a U on an f shell, and without a U another choice of orbitals often changes a share by 10 to 60% of itself, and typically moves a centre by 0.1 eV, or by 0.3 for an early metal's d and 0.7 for a metal's p."}, "notes": ["The DFT code projects the states on free atoms' orbitals, made orthogonal by Löwdin's method, and our own script averages over energy, so counts and shares are approximate.", "A shell's centre is the mean energy of the middle 80% of its filled states, over all its element's atoms, and its marks are the means around their 10% and 90% points. Its count includes its share of the bonds, so a formally empty shell has one too.", "What a shell has below the lowest energy that is counted, as in the 2s bands of N, O and F, is left out, so its count can be short.", "Energies are from the valence-band top, and states are counted down to −12 eV. A shell may have gaps between its marks, so its centre is a mean and needn't be a level. Weight in a distant band can pull a mark far out, and the centre too.", "The U lowers the filled states of the shell that it acts on and raises the empty ones, so these figures depend on its size.", "The shares of the highest filled and the lowest empty state are means over any states that are degenerate with them. Those within 0.3 eV can differ, since a flatter band nearby can outweigh that state.", "Most metals' empty p shells aren't projected on, so their neighbours' counts and shares take in part of that weight.", "The d shell of Ce is wide enough to take in part of the neighbours' states, so its weight in the filled states can be too high.", "These states are calculated without spin–orbit coupling, which would split Ce 4f.", "The remaining notes are on the crystal's structure and ground state.", "The crystal's structure is within 0.1 Å of space group Fmm2.", "In our tests on five chlorides and bromides, the gap in r²SCAN with a U was up to 1.5 eV too narrow. We have tested no fluoride, whose gap may be several eV too narrow.", "r²SCAN+U can choose the wrong magnetic order, or give one to a crystal that really has none.", "With a U, an order of the d orbitals can distort a crystal far more than it really does."], "caution": "The crystal's structure or ground state is in some doubt; see the notes after the results.", "values": {"filled_shells": {"Ce 5d": {"electrons_per_atom": 0.9, "centre_eV": -6.2, "lower_mark_eV": -7.5, "upper_mark_eV": -4.5}, "Ce 4f": {"electrons_per_atom": 1.1, "centre_eV": -0.37, "lower_mark_eV": -4.8, "upper_mark_eV": 0.0}, "Fe 3d": {"electrons_per_atom": 5.8, "centre_eV": -5.92, "lower_mark_eV": -9.4, "upper_mark_eV": -1.7}, "F 2p": {"electrons_per_atom": 5.6, "centre_eV": -5.58, "lower_mark_eV": -7.3, "upper_mark_eV": -4.2}}, "shares_within_0.3_eV_of_the_valence_band_top_percent": {"Ce 4f": 94, "Fe 3d": 5, "F 2p": 1}, "shares_within_0.3_eV_of_the_conduction_band_bottom_percent": {"Fe 3d": 90, "F 2p": 7, "Ce 4f": 2}, "shares_of_the_highest_filled_state_percent": {"Ce 4f": 98, "F 2p": 1, "Fe 3d": 1}, "shares_of_the_lowest_empty_state_percent": {"Fe 3d": 91, "F 2p": 7, "Ce 4f": 1, "Ce 5d": 1}}, "structure": {"cell": {"a": 6.982, "b": 7.004, "c": 6.85, "beta": 120.47}, "sites": [["Ce", "2a", 0, 0, 0], ["Fe", "2a", 0.3085, 0, 0.6179], ["Fe", "2a", 0.6888, 0, 0.379], ["F", "2a", 0.0306, 0, 0.6338], ["F", "2a", 0.3659, 0, 0.1478], ["F", "2a", 0.6037, 0, 0.6301], ["F", "2a", 0.7825, 0, 0.1526], ["F", "4b", 0.186, 0.1893, 0.3725], ["F", "4b", 0.4187, 0.2028, 0.8329]], "relaxed_in": "r²SCAN+U (U = 1 eV on Ce and 2.5 eV on Fe)", "starting_structure": "a calculated one from the Open Quantum Materials Database"}, "ground_state": {"method": "r²SCAN+U", "program": "dft", "energy_above_hull_meV_per_atom": 53, "magnetic_order": "ferrimagnetic"}, "notes_on_the_results": {"notes": ["The remaining notes are on the crystal's structure and ground state.", "The crystal's relaxation began in space group I-4 with 11 atoms in the primitive cell, and didn't keep that symmetry.", "The electrons with a U may settle in several states, and this is the lowest that a search found in this cell."]}, "run_times": {"this_property": ["r²SCAN+U single point with density of states (11 atoms, 245 k-points, 1,440-point k-mesh for the density of states, spin-polarised): 5.0 min on 16 vCPUs (Intel Xeon)."]}}